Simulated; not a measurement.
{"formula": "SrCrSi4O10", "space_group": "P4/ncc", "property": "infrared spectrum", "method": {"name": "r²SCAN+U (U = 1 eV on Cr), from the harmonic vibrations at Γ and the Born charges, with those charges from Berry phases, and with the electronic permittivity in HSE06", "program": "dft", "known_error": "In our tests of r²SCAN on 200 measured infrared and Raman lines of 41 crystals, half of the frequencies were within 1.6% and nine in ten within 7%, soft ones worst, but no intensity was compared with a measurement; none of those tests was on a magnet."}, "notes": ["In our tests HSE06's electronic permittivity was 5% below the measured one in MnO, and 7 to 25% below PBEsol+U's in four oxides.", "By symmetry, the optical modes are 11A1g + 12B1g + 11B2g + 25Eg, seen in Raman spectra alone; 12A2u + 24Eu, seen in infrared spectra alone; and 12A1u + 12A2g + 11B1u + 10B2u, seen in neither.", "Only a few kinds of bond are examined in naming a mode's motion, so it may also stretch others.", "The lines are at their harmonic, transverse frequencies. Stability away from Γ wasn't calculated. Intensities are areas, averaged over directions and for a mole of the formula as it's written. A relative one has the largest as 100, and is null where symmetry forbids the line. Brackets give the direction of the field that is absorbed. Only the main shares of the kinetic energy are given.", "The remaining notes are on the crystal's structure and ground state.", "In our tests on oxides, the gap in r²SCAN with a U missed measured ones by 0.5 eV on average, and was about as often too wide as too narrow.", "r²SCAN+U can choose the wrong magnetic order, or give one to a crystal that really has none."], "caution": "Some of these results are doubtful; see the notes after them.", "structure": {"origin_choice": 2, "cell": {"a": 7.469, "c": 15.612}, "sites": [["Sr", "4b", 0.75, 0.25, 0], ["Cr", "4c", 0.25, 0.25, 0.0859], ["Si", "16g", 0.0089, 0.0731, 0.3494], ["O", "8f", 0.5365, 0.4635, 0.25], ["O", "16g", 0.0018, 0.2114, 0.8685], ["O", "16g", 0.0105, 0.1318, 0.0858]], "relaxed_in": "r²SCAN+U (U = 1 eV on Cr)", "starting_structure": "a measured one from the Crystallography Open Database"}, "values": {"infrared_active_lines": 36, "strongest_line_cm-1": 1005, "its_intensity_km_per_mol": 2425, "total_intensity_km_per_mol": 12143, "highest_polar_longitudinal_frequency_cm-1": 1286, "lines": [{"frequency_cm-1": 39, "symmetry": "Eg", "relative_intensity": null, "raman_active": true, "kinetic_energy": "O 47%, Si 29%"}, {"frequency_cm-1": 54, "symmetry": "A2u (∥ c)", "relative_intensity": 0, "raman_active": false, "kinetic_energy": "O 80%"}, {"frequency_cm-1": 56, "symmetry": "Eu (⊥ c)", "relative_intensity": 0, "raman_active": false, "kinetic_energy": "O 59%, Sr 22%, Si 18%"}, {"frequency_cm-1": 61, "symmetry": "B2g", "relative_intensity": null, "raman_active": true, "kinetic_energy": "O 97%"}, {"frequency_cm-1": 66, "symmetry": "B2u", "relative_intensity": null, "raman_active": false, "kinetic_energy": "O 100%"}, {"frequency_cm-1": 73, "symmetry": "B1u", "relative_intensity": null, "raman_active": false, "kinetic_energy": "O 89%"}, {"frequency_cm-1": 74, "symmetry": "B1g", "relative_intensity": null, "raman_active": true, "kinetic_energy": "O 65%, Sr 22%"}, {"frequency_cm-1": 75, "symmetry": "Eg", "relative_intensity": null, "raman_active": true, "kinetic_energy": "O 61%, Si 24%, Sr 15%"}, {"frequency_cm-1": 77, "symmetry": "A2g", "relative_intensity": null, "raman_active": false, "kinetic_energy": "O 79%"}, {"frequency_cm-1": 81, "symmetry": "Eu (⊥ c)", "relative_intensity": 0, "raman_active": false, "kinetic_energy": "O 41%, Sr 32%, Si 15%"}, {"frequency_cm-1": 85, "symmetry": "Eu (⊥ c)", "relative_intensity": 0, "raman_active": false, "kinetic_energy": "O 84%"}, {"frequency_cm-1": 89, "symmetry": "Eg", "relative_intensity": null, "raman_active": true, "kinetic_energy": "O 47%, Sr 41%"}, {"frequency_cm-1": 92, "symmetry": "A2g", "relative_intensity": null, "raman_active": false, "kinetic_energy": "O 44%, Si 31%, Cr 25%"}, {"frequency_cm-1": 104, "symmetry": "Eg", "relative_intensity": null, "raman_active": true, "kinetic_energy": "O 60%"}, {"frequency_cm-1": 114, "symmetry": "A1u", "relative_intensity": null, "raman_active": false, "kinetic_energy": "O 45%, Si 20%, Cr 19%"}, {"frequency_cm-1": 114, "symmetry": "B1g", "relative_intensity": null, "raman_active": true, "kinetic_energy": "O 72%, Sr 23%"}, {"frequency_cm-1": 125, "symmetry": "B2g", "relative_intensity": null, "raman_active": true, "kinetic_energy": "O 62%, Sr 29%"}, {"frequency_cm-1": 126, "symmetry": "B2u", "relative_intensity": null, "raman_active": false, "kinetic_energy": "O 90%"}, {"frequency_cm-1": 127, "symmetry": "B1u", "relative_intensity": null, "raman_active": false, "kinetic_energy": "O 87%"}, {"frequency_cm-1": 130, "symmetry": "A1g", "relative_intensity": null, "raman_active": true, "kinetic_energy": "Cr 60%, O 28%"}, {"frequency_cm-1": 131, "symmetry": "Eg", "relative_intensity": null, "raman_active": true, "kinetic_energy": "Sr 75%"}, {"frequency_cm-1": 133, "symmetry": "Eu (⊥ c)", "relative_intensity": 6, "raman_active": false, "kinetic_energy": "Sr 75%"}, {"frequency_cm-1": 136, "symmetry": "B2g", "relative_intensity": null, "raman_active": true, "kinetic_energy": "Sr 66%, O 32%"}, {"frequency_cm-1": 141, "symmetry": "A1u", "relative_intensity": null, "raman_active": false, "kinetic_energy": "Cr 66%, Sr 20%"}, {"frequency_cm-1": 145, "symmetry": "A2u (∥ c)", "relative_intensity": 3, "raman_active": false, "kinetic_energy": "Sr 55%, O 26%"}, {"frequency_cm-1": 153, "symmetry": "A1g", "relative_intensity": null, "raman_active": true, "kinetic_energy": "O 42%, Cr 36%, Si 22%"}, {"frequency_cm-1": 156, "symmetry": "B1g", "relative_intensity": null, "raman_active": true, "kinetic_energy": "Sr 53%, O 39%"}, {"frequency_cm-1": 161, "symmetry": "Eg", "relative_intensity": null, "raman_active": true, "kinetic_energy": "O 40%, Sr 33%"}, {"frequency_cm-1": 165, "symmetry": "Eu (⊥ c)", "relative_intensity": 0, "raman_active": false, "kinetic_energy": "Sr 42%, O 34%"}, {"frequency_cm-1": 172, "symmetry": "A2u (∥ c)", "relative_intensity": 2, "raman_active": false, "kinetic_energy": "Cr 60%, O 29%"}, {"frequency_cm-1": 174, "symmetry": "A2g", "relative_intensity": null, "raman_active": false, "kinetic_energy": "Cr 60%, O 27%"}, {"frequency_cm-1": 175, "symmetry": "A1u", "relative_intensity": null, "raman_active": false, "kinetic_energy": "Sr 59%, O 25%"}, {"frequency_cm-1": 221, "symmetry": "A2g", "relative_intensity": null, "raman_active": false, "kinetic_energy": "O 72%, Si 27%"}, {"frequency_cm-1": 224, "symmetry": "A1u", "relative_intensity": null, "raman_active": false, "kinetic_energy": "O 93%"}, {"frequency_cm-1": 225, "symmetry": "B1u", "relative_intensity": null, "raman_active": false, "kinetic_energy": "O 56%, Si 44%"}, {"frequency_cm-1": 231, "symmetry": "B1g", "relative_intensity": null, "raman_active": true, "kinetic_energy": "O 51%, Si 47%"}, {"frequency_cm-1": 233, "symmetry": "A2u (∥ c)", "relative_intensity": 2, "raman_active": false, "kinetic_energy": "O 61%, Sr 20%, Si 18%"}, {"frequency_cm-1": 238, "symmetry": "A1g", "relative_intensity": null, "raman_active": true, "kinetic_energy": "O 96%"}, {"frequency_cm-1": 240, "symmetry": "Eu (⊥ c)", "relative_intensity": 0, "raman_active": false, "kinetic_energy": "O 66%, Cr 20%"}, {"frequency_cm-1": 244, "symmetry": "Eg", "relative_intensity": null, "raman_active": true, "kinetic_energy": "O 55%, Cr 30%"}, {"frequency_cm-1": 264, "symmetry": "Eu (⊥ c)", "relative_intensity": 0, "raman_active": false, "kinetic_energy": "O 50%, Cr 40%"}, {"frequency_cm-1": 265, "symmetry": "Eg", "relative_intensity": null, "raman_active": true, "kinetic_energy": "O 54%, Cr 35%"}, {"frequency_cm-1": 287, "symmetry": "B2u", "relative_intensity": null, "raman_active": false, "kinetic_energy": "O 94%"}, {"frequency_cm-1": 289, "symmetry": "Eu (⊥ c)", "relative_intensity": 4, "raman_active": false, "kinetic_energy": "O 75%, Cr 21%"}, {"frequency_cm-1": 292, "symmetry": "Eg", "relative_intensity": null, "raman_active": true, "kinetic_energy": "O 92%"}, {"frequency_cm-1": 293, "symmetry": "Eu (⊥ c)", "relative_intensity": 0, "raman_active": false, "kinetic_energy": "O 84%"}, {"frequency_cm-1": 308, "symmetry": "Eg", "relative_intensity": null, "raman_active": true, "kinetic_energy": "O 76%, Cr 18%"}, {"frequency_cm-1": 312, "symmetry": "Eu (⊥ c)", "relative_intensity": 0, "raman_active": false, "kinetic_energy": "O 88%"}, {"frequency_cm-1": 313, "symmetry": "B2g", "relative_intensity": null, "raman_active": true, "kinetic_energy": "O 93%"}, {"frequency_cm-1": 317, "symmetry": "B1u", "relative_intensity": null, "raman_active": false, "kinetic_energy": "O 96%"}, {"frequency_cm-1": 318, "symmetry": "Eg", "relative_intensity": null, "raman_active": true, "kinetic_energy": "O 89%"}, {"frequency_cm-1": 319, "symmetry": "B1g", "relative_intensity": null, "raman_active": true, "kinetic_energy": "O 96%"}, {"frequency_cm-1": 333, "symmetry": "B2u", "relative_intensity": null, "raman_active": false, "kinetic_energy": "Si 61%, O 39%"}, {"frequency_cm-1": 337, "symmetry": "B2g", "relative_intensity": null, "raman_active": true, "kinetic_energy": "Si 61%, O 38%"}, {"frequency_cm-1": 339, "symmetry": "Eu (⊥ c)", "relative_intensity": 0, "raman_active": false, "kinetic_energy": "O 80%"}, {"frequency_cm-1": 345, "symmetry": "A2u (∥ c)", "relative_intensity": 1, "raman_active": false, "kinetic_energy": "O 53%, Si 46%"}, {"frequency_cm-1": 346, "symmetry": "A1g", "relative_intensity": null, "raman_active": true, "kinetic_energy": "O 88%"}, {"frequency_cm-1": 347, "symmetry": "Eg", "relative_intensity": null, "raman_active": true, "kinetic_energy": "O 81%"}, {"frequency_cm-1": 348, "symmetry": "A1u", "relative_intensity": null, "raman_active": false, "kinetic_energy": "O 88%"}, {"frequency_cm-1": 354, "symmetry": "A2g", "relative_intensity": null, "raman_active": false, "kinetic_energy": "O 58%, Si 41%"}, {"frequency_cm-1": 371, "symmetry": "B1u", "relative_intensity": null, "raman_active": false, "kinetic_energy": "O 67%, Si 33%"}, {"frequency_cm-1": 372, "symmetry": "A1g", "relative_intensity": null, "raman_active": true, "kinetic_energy": "O 69%, Si 31%"}, {"frequency_cm-1": 372, "symmetry": "A1u", "relative_intensity": null, "raman_active": false, "kinetic_energy": "O 63%, Si 33%"}, {"frequency_cm-1": 376, "symmetry": "B1g", "relative_intensity": null, "raman_active": true, "kinetic_energy": "O 78%, Si 21%"}, {"frequency_cm-1": 383, "symmetry": "B1u", "relative_intensity": null, "raman_active": false, "kinetic_energy": "O 64%, Si 36%"}, {"frequency_cm-1": 385, "symmetry": "B1g", "relative_intensity": null, "raman_active": true, "kinetic_energy": "O 63%, Si 36%"}, {"frequency_cm-1": 401, "symmetry": "Eg", "relative_intensity": null, "raman_active": true, "kinetic_energy": "O 73%, Si 16%"}, {"frequency_cm-1": 402, "symmetry": "Eu (⊥ c)", "relative_intensity": 0, "raman_active": false, "kinetic_energy": "O 74%, Si 15%"}, {"frequency_cm-1": 410, "symmetry": "B2u", "relative_intensity": null, "raman_active": false, "kinetic_energy": "O 96%"}, {"frequency_cm-1": 412, "symmetry": "B2g", "relative_intensity": null, "raman_active": true, "kinetic_energy": "O 98%"}, {"frequency_cm-1": 416, "symmetry": "A2u (∥ c)", "relative_intensity": 2, "raman_active": false, "kinetic_energy": "O 89%"}, {"frequency_cm-1": 417, "symmetry": "A1u", "relative_intensity": null, "raman_active": false, "kinetic_energy": "O 69%, Si 30%"}, {"frequency_cm-1": 419, "symmetry": "Eu (⊥ c)", "relative_intensity": 25, "raman_active": false, "kinetic_energy": "O 67%, Si 32%"}, {"frequency_cm-1": 420, "symmetry": "A1g", "relative_intensity": null, "raman_active": true, "kinetic_energy": "O 70%, Si 30%"}, {"frequency_cm-1": 420, "symmetry": "A2g", "relative_intensity": null, "raman_active": false, "kinetic_energy": "O 90%"}, {"frequency_cm-1": 421, "symmetry": "Eg", "relative_intensity": null, "raman_active": true, "kinetic_energy": "O 73%, Si 25%"}, {"frequency_cm-1": 426, "symmetry": "Eu (⊥ c)", "relative_intensity": 16, "raman_active": false, "kinetic_energy": "O 79%"}, {"frequency_cm-1": 429, "symmetry": "Eg", "relative_intensity": null, "raman_active": true, "kinetic_energy": "O 74%, Si 17%"}, {"frequency_cm-1": 432, "symmetry": "B2g", "relative_intensity": null, "raman_active": true, "kinetic_energy": "O 90%"}, {"frequency_cm-1": 453, "symmetry": "B2u", "relative_intensity": null, "raman_active": false, "kinetic_energy": "O 87%"}, {"frequency_cm-1": 464, "symmetry": "A1g", "relative_intensity": null, "raman_active": true, "kinetic_energy": "O 89%"}, {"frequency_cm-1": 470, "symmetry": "A1u", "relative_intensity": null, "raman_active": false, "kinetic_energy": "O 90%"}, {"frequency_cm-1": 471, "symmetry": "Eu (⊥ c)", "relative_intensity": 27, "raman_active": false, "kinetic_energy": "O 62%, Si 29%"}, {"frequency_cm-1": 474, "symmetry": "Eg", "relative_intensity": null, "raman_active": true, "kinetic_energy": "O 60%, Si 29%"}, {"frequency_cm-1": 475, "symmetry": "B1g", "relative_intensity": null, "raman_active": true, "kinetic_energy": "O 78%, Si 22%"}, {"frequency_cm-1": 484, "symmetry": "B1u", "relative_intensity": null, "raman_active": false, "kinetic_energy": "O 79%, Si 21%"}, {"frequency_cm-1": 485, "symmetry": "A2g", "relative_intensity": null, "raman_active": false, "kinetic_energy": "O 90%"}, {"frequency_cm-1": 487, "symmetry": "A2u (∥ c)", "relative_intensity": 0, "raman_active": false, "kinetic_energy": "O 89%"}, {"frequency_cm-1": 521, "symmetry": "Eu (⊥ c)", "relative_intensity": 13, "raman_active": false, "kinetic_energy": "O 58%, Si 26%, Cr 16%"}, {"frequency_cm-1": 535, "symmetry": "Eg", "relative_intensity": null, "raman_active": true, "kinetic_energy": "O 58%, Si 24%, Cr 18%"}, {"frequency_cm-1": 540, "symmetry": "A2u (∥ c)", "relative_intensity": 29, "raman_active": false, "kinetic_energy": "O 73%, Si 27%"}, {"frequency_cm-1": 553, "symmetry": "A1u", "relative_intensity": null, "raman_active": false, "kinetic_energy": "O 59%, Si 41%"}, {"frequency_cm-1": 561, "symmetry": "A1g", "relative_intensity": null, "raman_active": true, "kinetic_energy": "O 61%, Si 39%"}, {"frequency_cm-1": 565, "symmetry": "A2g", "relative_intensity": null, "raman_active": false, "kinetic_energy": "O 54%, Si 46%"}, {"frequency_cm-1": 571, "symmetry": "A2u (∥ c)", "relative_intensity": 10, "raman_active": false, "kinetic_energy": "Si 60%, O 40%"}, {"frequency_cm-1": 595, "symmetry": "Eu (⊥ c)", "relative_intensity": 2, "raman_active": false, "kinetic_energy": "Si 56%, O 37%"}, {"frequency_cm-1": 598, "symmetry": "Eg", "relative_intensity": null, "raman_active": true, "kinetic_energy": "Si 55%, O 37%"}, {"frequency_cm-1": 604, "symmetry": "A2g", "relative_intensity": null, "raman_active": false, "kinetic_energy": "O 66%, Si 34%"}, {"frequency_cm-1": 656, "symmetry": "Eu (⊥ c)", "relative_intensity": 26, "raman_active": false, "kinetic_energy": "Si 69%, O 30%"}, {"frequency_cm-1": 656, "symmetry": "Eg", "relative_intensity": null, "raman_active": true, "kinetic_energy": "Si 69%, O 30%"}, {"frequency_cm-1": 657, "symmetry": "B2u", "relative_intensity": null, "raman_active": false, "kinetic_energy": "Si 76%, O 24%"}, {"frequency_cm-1": 659, "symmetry": "B2g", "relative_intensity": null, "raman_active": true, "kinetic_energy": "Si 75%, O 25%"}, {"frequency_cm-1": 751, "symmetry": "Eu (⊥ c)", "relative_intensity": 2, "raman_active": false, "kinetic_energy": "Si 88%"}, {"frequency_cm-1": 752, "symmetry": "Eg", "relative_intensity": null, "raman_active": true, "kinetic_energy": "Si 87%"}, {"frequency_cm-1": 755, "symmetry": "B1g", "relative_intensity": null, "raman_active": true, "kinetic_energy": "Si 83%, O 17%", "motion": "stretches Si–O"}, {"frequency_cm-1": 767, "symmetry": "B1u", "relative_intensity": null, "raman_active": false, "kinetic_energy": "Si 79%, O 21%", "motion": "stretches Si–O"}, {"frequency_cm-1": 767, "symmetry": "B2g", "relative_intensity": null, "raman_active": true, "kinetic_energy": "Si 81%, O 18%", "motion": "stretches Si–O"}, {"frequency_cm-1": 776, "symmetry": "A1g", "relative_intensity": null, "raman_active": true, "kinetic_energy": "Si 83%, O 17%"}, {"frequency_cm-1": 778, "symmetry": "B2u", "relative_intensity": null, "raman_active": false, "kinetic_energy": "Si 78%, O 22%", "motion": "stretches Si–O"}, {"frequency_cm-1": 789, "symmetry": "A1u", "relative_intensity": null, "raman_active": false, "kinetic_energy": "Si 84%, O 16%"}, {"frequency_cm-1": 989, "symmetry": "B1g", "relative_intensity": null, "raman_active": true, "kinetic_energy": "O 73%, Si 27%", "motion": "stretches Si–O"}, {"frequency_cm-1": 991, "symmetry": "B1u", "relative_intensity": null, "raman_active": false, "kinetic_energy": "O 73%, Si 27%", "motion": "stretches Si–O"}, {"frequency_cm-1": 1005, "symmetry": "Eg", "relative_intensity": null, "raman_active": true, "kinetic_energy": "O 64%, Si 36%", "motion": "stretches Si–O"}, {"frequency_cm-1": 1005, "symmetry": "Eu (⊥ c)", "relative_intensity": 100, "raman_active": false, "kinetic_energy": "O 64%, Si 36%", "motion": "stretches Si–O"}, {"frequency_cm-1": 1010, "symmetry": "B2g", "relative_intensity": null, "raman_active": true, "kinetic_energy": "O 61%, Si 39%", "motion": "stretches Si–O"}, {"frequency_cm-1": 1012, "symmetry": "B2u", "relative_intensity": null, "raman_active": false, "kinetic_energy": "O 61%, Si 39%", "motion": "stretches Si–O"}, {"frequency_cm-1": 1013, "symmetry": "Eu (⊥ c)", "relative_intensity": 17, "raman_active": false, "kinetic_energy": "O 62%, Si 38%", "motion": "stretches Si–O"}, {"frequency_cm-1": 1015, "symmetry": "Eg", "relative_intensity": null, "raman_active": true, "kinetic_energy": "O 61%, Si 39%", "motion": "stretches Si–O"}, {"frequency_cm-1": 1021, "symmetry": "A2u (∥ c)", "relative_intensity": 3, "raman_active": false, "kinetic_energy": "O 78%, Si 22%", "motion": "stretches Si–O"}, {"frequency_cm-1": 1022, "symmetry": "A2g", "relative_intensity": null, "raman_active": false, "kinetic_energy": "O 78%, Si 22%", "motion": "stretches Si–O"}, {"frequency_cm-1": 1023, "symmetry": "A1g", "relative_intensity": null, "raman_active": true, "kinetic_energy": "O 78%, Si 22%", "motion": "stretches Si–O"}, {"frequency_cm-1": 1024, "symmetry": "A1u", "relative_intensity": null, "raman_active": false, "kinetic_energy": "O 79%, Si 21%", "motion": "stretches Si–O"}, {"frequency_cm-1": 1055, "symmetry": "Eg", "relative_intensity": null, "raman_active": true, "kinetic_energy": "O 79%, Si 21%", "motion": "stretches Si–O"}, {"frequency_cm-1": 1055, "symmetry": "Eu (⊥ c)", "relative_intensity": 98, "raman_active": false, "kinetic_energy": "O 79%, Si 21%", "motion": "stretches Si–O"}, {"frequency_cm-1": 1057, "symmetry": "B1g", "relative_intensity": null, "raman_active": true, "kinetic_energy": "O 82%, Si 18%", "motion": "stretches Si–O"}, {"frequency_cm-1": 1058, "symmetry": "B1u", "relative_intensity": null, "raman_active": false, "kinetic_energy": "O 82%, Si 18%", "motion": "stretches Si–O"}, {"frequency_cm-1": 1076, "symmetry": "A2g", "relative_intensity": null, "raman_active": false, "kinetic_energy": "O 67%, Si 33%", "motion": "stretches Si–O"}, {"frequency_cm-1": 1080, "symmetry": "A2u (∥ c)", "relative_intensity": 20, "raman_active": false, "kinetic_energy": "O 64%, Si 36%", "motion": "stretches Si–O"}, {"frequency_cm-1": 1087, "symmetry": "A1g", "relative_intensity": null, "raman_active": true, "kinetic_energy": "O 61%, Si 39%", "motion": "stretches Si–O"}, {"frequency_cm-1": 1099, "symmetry": "A1u", "relative_intensity": null, "raman_active": false, "kinetic_energy": "O 62%, Si 38%", "motion": "stretches Si–O"}, {"frequency_cm-1": 1106, "symmetry": "Eu (⊥ c)", "relative_intensity": 0, "raman_active": false, "kinetic_energy": "O 80%, Si 20%", "motion": "stretches Si–O"}, {"frequency_cm-1": 1109, "symmetry": "Eg", "relative_intensity": null, "raman_active": true, "kinetic_energy": "O 80%, Si 19%", "motion": "stretches Si–O"}, {"frequency_cm-1": 1111, "symmetry": "B2g", "relative_intensity": null, "raman_active": true, "kinetic_energy": "O 85%, Si 15%", "motion": "stretches Si–O"}, {"frequency_cm-1": 1111, "symmetry": "B2u", "relative_intensity": null, "raman_active": false, "kinetic_energy": "O 85%, Si 15%", "motion": "stretches Si–O"}, {"frequency_cm-1": 1152, "symmetry": "B1u", "relative_intensity": null, "raman_active": false, "kinetic_energy": "O 85%", "motion": "stretches Si–O"}, {"frequency_cm-1": 1152, "symmetry": "B1g", "relative_intensity": null, "raman_active": true, "kinetic_energy": "O 85%", "motion": "stretches Si–O"}, {"frequency_cm-1": 1168, "symmetry": "Eu (⊥ c)", "relative_intensity": 6, "raman_active": false, "kinetic_energy": "O 84%, Si 16%", "motion": "stretches Si–O"}, {"frequency_cm-1": 1175, "symmetry": "Eg", "relative_intensity": null, "raman_active": true, "kinetic_energy": "O 83%, Si 17%", "motion": "stretches Si–O"}, {"frequency_cm-1": 1197, "symmetry": "A2u (∥ c)", "relative_intensity": 82, "raman_active": false, "kinetic_energy": "O 80%, Si 20%", "motion": "stretches Si–O"}, {"frequency_cm-1": 1282, "symmetry": "A2g", "relative_intensity": null, "raman_active": false, "kinetic_energy": "O 73%, Si 27%", "motion": "stretches Si–O"}]}, "ground_state": {"method": "r²SCAN+U", "program": "dft", "energy_above_hull_meV_per_atom": 3, "magnetic_order": "antiferromagnetic", "kind_of_order_is_decided_in_this_method": false}, "notes_on_the_results": {"notes": ["The second strongest line, at 1055 cm⁻¹, is 98% as strong as the strongest, so a small error could make them change places.", "The Born charges, as means over directions and each element's atoms, are 2.50 for Sr, 1.94 for Cr, 3.36 for Si and −1.79 for O. A line's dipole needn't follow from the mean Born charges, since their principal values run from 0.61 to 2.60 for Cr and from −3.21 to −1.04 for O.", "The remaining notes are on the crystal's structure and ground state.", "The lowest calculated mixture of competing phases rests on the fitted energy of Cr, with which that metal's compounds are usually off by 0.1 eV for each of its atoms, and seldom by over 0.3. Alloys and other metal-rich compounds of Cr are left out in r²SCAN+U, and one of them might lower the mixture.", "The magnetic order is undecided, since the lowest states are too close to rank with confidence.", "The gap depends on the order: in r²SCAN+U and on the same k-points, another state, with a net moment of 2.0 μB per formula unit, has a gap that is 0.13 eV narrower."]}, "run_times": {"this_property": ["r²SCAN+U finite-difference Γ-point phonons with their ground state (64 atoms, 18 k-points, spin-polarised): 17 min on 16 vCPUs (AMD EPYC).", "r²SCAN+U single point with Berry-phase polarisation, 28 runs (64 atoms, 18 k-points, spin-polarised): 22 to 60 s each on 16 vCPUs (AMD EPYC), summing to 20 min.", "HSE06 single point (64 atoms, 4 k-points, spin-polarised): 6.7 min on 16 vCPUs (AMD EPYC).", "HSE06 DFPT permittivity and Born charges with their ground state (64 atoms, 4 k-points, further k-points of its own for the field's response, spin-polarised): 7.1 min on 32 vCPUs (AMD EPYC).", "Together these used 15 vCPU-hours."]}}